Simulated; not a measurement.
{"material": "amorphous Sn₆₈In₁₆Zn₁₆ oxide", "nominal_atomic_percent": {"In": 5.8, "O": 63.77, "Sn": 24.64, "Zn": 5.8}, "how_its_cells_were_made": "The learned potential PET-MAD-S 1.6 cooled 6 melts of about 102 atoms (starting temperature 3300 to 3700 K) at 73 to 81 K/ps, with its pressure corrected to DFT's, to 45% of their starting temperature, and then to 300 K in a few ps. VASP, in r²SCAN+rVV10 without spin, then relaxed each glass's atoms and volume at 0 K. Springs kept the hot anions from pairing. So fast a quench leaves more disorder than a real glass has, and the composition may really crystallise or unmix.", "cell": "Number 6 of 6. One cell's values scatter about the glass's.", "atoms_in_the_cell": {"In": 6, "O": 65, "Sn": 25, "Zn": 6}, "structure": {"method": "A learned potential's quench, last relaxed in r²SCAN+rVV10 by our DFT code.", "cubic_cell_side_angstrom": 10.916, "positions_angstrom": {"In": [[9.97, 1.95, 2.53], [7.55, 8.95, 9.36], [4.93, 10.09, 4.27], [4.94, 9.9, 7.97], [7.33, 4.66, 9.87], [4.52, 6.74, 9.03]], "O": [[3.22, 8.58, 8.75], [2.62, 8.04, 2.14], [0.91, 9.18, 0.25], [3.73, 6.87, 0.08], [4.26, 1.69, 0.91], [2.23, 2.63, 10.04], [9.28, 5.1, 10.56], [7.16, 4.78, 5.35], [2.02, 4.31, 5.41], [5.5, 9.67, 2.27], [6.89, 2.59, 9.96], [10.87, 6.66, 7.17], [2.01, 8.22, 5.76], [1.01, 7.01, 9.58], [0.62, 9.22, 3.42], [1.57, 5.02, 0.77], [0.46, 4.4, 8.8], [3.56, 2.11, 4.91], [7.16, 10.42, 4.29], [6.73, 0.85, 1.39], [3.21, 10.15, 0.33], [9.34, 0.07, 1.88], [7.08, 2.63, 7.08], [9.78, 8.57, 5.23], [1.62, 0.43, 5.76], [10.45, 2.85, 0.54], [0.13, 1.82, 4.36], [3.57, 5.75, 3.04], [0.47, 0.51, 9.84], [7.25, 7.8, 5.67], [5.92, 8.12, 8.39], [3.36, 0.36, 8.54], [6.52, 6.34, 0.12], [1.11, 0.9, 2.02], [7.06, 10.72, 7.36], [9.77, 0.03, 6.34], [4.5, 10.8, 6.16], [1.42, 2.28, 7.55], [4.5, 8.08, 4.56], [2.58, 3.1, 2.76], [8.36, 2.82, 3.71], [8.84, 5.71, 2.25], [10.12, 3.62, 6.1], [3.12, 10.66, 3.34], [6.31, 6.29, 2.91], [5.92, 10.67, 9.72], [10.8, 6.91, 1.46], [5.52, 3.51, 3.14], [9.63, 2.01, 8.26], [0.89, 9.44, 8.0], [10.82, 3.93, 2.96], [7.3, 8.98, 0.57], [8.6, 8.31, 2.63], [9.51, 5.99, 4.72], [8.76, 10.71, 9.57], [2.97, 6.02, 7.79], [9.11, 7.62, 10.09], [4.65, 5.22, 5.53], [0.97, 6.43, 3.91], [4.03, 3.09, 7.39], [7.4, 3.95, 1.25], [8.8, 8.66, 7.6], [8.5, 5.67, 8.0], [5.77, 5.1, 8.55], [4.58, 4.26, 0.63]], "Sn": [[2.03, 10.15, 9.56], [10.47, 4.81, 1.25], [5.95, 2.69, 1.18], [3.19, 1.35, 6.81], [1.73, 7.59, 7.65], [8.23, 7.18, 0.94], [2.01, 1.36, 3.81], [4.94, 6.06, 1.48], [3.75, 4.03, 4.17], [0.3, 2.54, 9.53], [1.83, 9.93, 1.93], [7.39, 4.54, 3.24], [10.21, 6.04, 9.04], [10.27, 7.61, 3.46], [0.2, 4.72, 4.75], [2.79, 3.3, 0.81], [2.73, 7.38, 4.06], [8.12, 9.71, 5.92], [7.66, 1.31, 8.62], [5.09, 10.75, 0.59], [1.71, 7.1, 0.53], [7.58, 10.09, 2.29], [10.81, 1.73, 6.38], [8.89, 6.89, 6.44], [5.69, 4.1, 6.86]], "Zn": [[5.87, 6.72, 4.86], [8.29, 3.18, 5.66], [10.09, 10.65, 0.16], [10.06, 10.12, 8.22], [0.63, 9.64, 5.45], [2.21, 4.24, 7.58]]}}, "density": {"method": "The volume that VASP's r²SCAN+rVV10 gave after the learned potential's quench.", "known_error": "It was 4% from the measured density (root mean square) in 45 oxide glasses and dense films.", "g_per_cm3": 6.5}, "thermal_conductivity": {"method": "Calculated by the harmonic theory of Allen and Feldman, in r²SCAN+rVV10 without spin, by our plane-wave PAW DFT code. That relaxed the cell's atoms again at its volume, to 0.003 eV/Å, and found its force constants by perturbation theory, at 500 eV and Γ. They were interpolated to 4×4×4 wavevectors, with the long-ranged forces of the Born charges. A mode's diffusivity sums its couplings to the others by the heat flux, and we gave that sum's delta function a Gaussian's standard deviation of 1 meV, which is four spacings of the lower half of the modes. The modes have Bose–Einstein statistics, and the structure is frozen at every temperature. Anharmonicity, the long free paths of sound waves, any electrons' heat and a film's interfaces are left out.", "known_error": "It usually reads low, and it failed its check on films. For about 55 bulk oxide glasses at room temperature, it gave a median 0.8 of the measured value, and 0.65 to 1.1 for eight in ten. About a quarter of those were measured as diffusivities, which we multiplied by our own heat capacities. For 19 oxide and nitride films the median was 0.8 too, but that range was 0.5 to 1.6, and it predicted the changes between one laboratory's films no better than assuming none. In–Zn and In–Ga–Zn oxides read 0.45 to 0.75, and no oxide of Hf or Zr could be checked. Other temperatures are nearly unchecked, and the cold values can be much lower still, as Si₃N₄'s was at 100 K.", "at_300_k_w_per_m_k": 0.797, "along_x_y_and_z_at_300_k_w_per_m_k": [0.82, 0.774, 0.797], "by_temperature_w_per_m_k": {"100 K": 0.433, "150 K": 0.575, "200 K": 0.675, "250 K": 0.746, "300 K": 0.797, "400 K": 0.859, "500 K": 0.893, "600 K": 0.914}}, "dielectric_response": {"method": "Perturbation theory in r²SCAN+rVV10 by our DFT code, on a shifted 2×2×2 mesh, with the ions' part from the harmonic modes at Γ. One soft mode can dominate that part in a cell.", "known_error": "These weren't themselves checked against measurements. In 356 oxide cells both constants were a median 2% above those of a method in VASP, whose static constant erred by about 25% against measured oxides. That one was 1.6 to 1.8 times too high for five of nine films with much La or Zr, and only 0.4 to 0.6 of the four highest measured constants, those of Nb₂O₅, SrTa₂O₆, LaLuO₃ and a bismuth borate.", "electronic_dielectric_constant": 4.29, "static_dielectric_constant": 15.2, "mean_born_charges_e": {"In": 3.38, "O": -2.08, "Sn": 4.07, "Zn": 2.23}}, "run_times": ["r²SCAN+rVV10 relaxation, perturbation theory with a field and Allen–Feldman sums in our DFT code (102 atoms): 636 s on 16 vCPUs (AMD EPYC)."]}